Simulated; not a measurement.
{"formula": "(NH4)2PO3F", "space_group": "Pna2_1", "property": "Bader charges", "method": {"name": "r²SCAN+rVV10, with Bader's analysis of the density", "program": "our DFT code", "known_error": "In our tests on over 100 crystals, our DFT code's and VASP's mean charges of an element differed by 0.01 e in the median, and by about 0.3 e at most, in perchlorates, where our DFT code's match a calculation with all the electrons."}, "notes": ["A Bader charge is not an oxidation state: in a salt it's usually smaller, and in an alloy it also counts how the atoms share the space.", "Our own script averages the atoms' charges, and gives any maximum of the density on a bond between two like atoms of a non-metal or metalloid to those atoms.", "The remaining notes are on the crystal's structure and ground state.", "In a crystal of molecules, the gap in r²SCAN+rVV10 was typically 35 to 45% narrower than by G₀W₀ in our tests."], "structure": {"cell": {"a": 7.865, "b": 11.289, "c": 5.943}, "sites": [["N", "4a", 0.0908, 0.1884, 0], ["N", "4a", 0.1403, 0.5395, 0.0041], ["H", "4a", 0.0303, 0.8245, 0.563], ["H", "4a", 0.0098, 0.5291, 0.0188], ["H", "4a", 0.0905, 0.2175, 0.8373], ["H", "4a", 0.1589, 0.1098, 1.0085], ["H", "4a", 0.1557, 0.2498, 0.0981], ["H", "4a", 0.1726, 0.6255, 0.0519], ["H", "4a", 0.1766, 0.5232, 0.8391], ["H", "4a", 0.2009, 0.4774, 0.1043], ["P", "4a", 0.1883, 0.8736, 0.9859], ["O", "4a", 0.2012, 0.7704, 0.1436], ["O", "4a", 0.2144, 0.4842, 0.5569], ["O", "4a", 0.2143, 0.8464, 0.7378], ["F", "4a", 0.0065, 0.0844, 0.498]], "relaxed_in": "r²SCAN+rVV10", "starting_structure": "a measured one from the Crystallography Open Database"}, "values": {"mean_charges_e": {"N": -1.23, "H": 0.51, "P": 3.86, "O": -1.55, "F": -0.85}, "mean_basin_volumes_Å3": {"N": 16.8, "H": 2.5, "P": 3.0, "O": 18.3, "F": 16.4}}, "ground_state": {"method": "r²SCAN+rVV10", "program": "our DFT code", "energy_above_hull_meV_per_atom": 0, "magnetic_order": "none"}, "notes_on_the_results": {"notes": ["The basins leave out 3% of the cell, where the density is under 0.001 electrons per bohr³."]}, "run_times": {"this_property": ["Our DFT code, r²SCAN+rVV10 single point with Bader charges (60 atoms, 80 k-points): 32 s on 16 vCPUs (AMD EPYC)."]}}